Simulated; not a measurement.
{"formula": "Tl2PbNiO6", "space_group": "C2", "property": "Bader charges", "method": {"name": "r²SCAN+U (U = 2.4 eV on Ni), with Bader's analysis of the density", "program": "our DFT code", "known_error": "In our tests on over 100 crystals, our DFT code's and VASP's mean charges of an element differed by 0.01 e in the median, and by about 0.3 e at most, in perchlorates, where our DFT code's match a calculation with all the electrons."}, "notes": ["A Bader charge is not an oxidation state: in a salt it's usually smaller, and in an alloy it also counts how the atoms share the space.", "Our own script averages the atoms' charges, and gives any maximum of the density on a bond between two like atoms of a non-metal or metalloid to those atoms.", "Electrons between the atoms, as in an electride, count as an atom's unless the density has a maximum there.", "The values leave out spin–orbit coupling.", "The remaining notes are on the crystal's structure and ground state.", "r²SCAN+U can choose the wrong magnetic order, or give one to a crystal that really has none."], "caution": "The crystal's structure or ground state is in some doubt; see the notes after the results.", "structure": {"cell": {"a": 9.855, "b": 5.673, "c": 5.434, "beta": 121.95}, "sites": [["Tl", "4c", 0.2494, 0, 0.7178], ["Pb", "2a", 0, 0.9768, 0], ["Ni", "2b", 0, 0.4764, 0.5], ["O", "4c", 0.0819, 0.2366, 0.3355], ["O", "4c", 0.0827, 0.7242, 0.3495], ["O", "4c", 0.2515, 0.9345, 0.1028]], "relaxed_in": "r²SCAN+U (U = 2.4 eV on Ni)", "starting_structure": "a calculated one from the Alexandria database"}, "values": {"mean_charges_e": {"Tl": 1.56, "Pb": 2.09, "Ni": 1.37, "O": -1.1}, "mean_basin_volumes_Å3": {"Tl": 16.5, "Pb": 13.6, "Ni": 9.0, "O": 12.2}}, "ground_state": {"method": "r²SCAN+U", "program": "our DFT code", "energy_above_hull_meV_per_atom": 60, "magnetic_order": "antiferromagnetic"}, "notes_on_the_results": {"notes": ["The remaining notes are on the crystal's structure and ground state.", "The crystal comes out as a metal with its U, which suits insulators: a U favours moments, and an order of charges or orbitals that would open a gap can be missed."]}, "run_times": {"this_property": ["Our DFT code, r²SCAN+U single point with Bader charges (20 atoms, 432 k-points, spin-polarised): 5.9 min on 16 vCPUs (Intel Xeon)."]}}